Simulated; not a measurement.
{"formula": "Cs4HSeCl", "space_group": "I4mm", "property": "band gap", "method": {"name": "HSE06, without phonons or spin–orbit coupling, but for the values that name the coupling", "program": "dft", "known_error": "In our tests on 150 semiconductors to which it gave 1 to 4 eV, HSE06 missed the measured gap by 0.3 eV on average, and was up to about 1 eV too narrow in ionic ones."}, "notes": ["Coordinates of k are in the reciprocal axes of the conventional cell."], "values": {"band_gap_eV": 2.89, "gap_type": "indirect", "valence_top_at": "zone-boundary point k = (0.5, 0.5, 0)", "conduction_bottom_at": "Γ", "least_direct_gap_eV": 3.01, "least_direct_gap_at": "Γ", "band_gap_with_spin_orbit_eV": 2.87}, "structure": {"cell": {"a": 5.423, "c": 18.711}, "sites": [["Cs", "2a", 0, 0, 0], ["Cs", "2a", 0, 0, 0.3579], ["Cs", "4b", 0, 0.5, 0.1689], ["H", "2a", 0, 0, 0.2046], ["Se", "2a", 0, 0, 0.5427], ["Cl", "2a", 0, 0, 0.8128]], "relaxed_in": "r²SCAN+rVV10", "starting_structure": "a calculated one from the Alexandria database"}, "ground_state": {"method": "r²SCAN+rVV10", "program": "dft", "energy_above_hull_meV_per_atom": 61, "band_gap_eV": 2.29, "magnetic_order": "none"}, "notes_on_the_results": {"notes": ["The gap with spin–orbit coupling is HSE06's, less the 0.02 eV that the coupling takes from the gap in r²SCAN on this structure."]}, "run_times": {"this_property": ["HSE06 single point with band energies (7 atoms, 75 k-points, bands at 4 k-points): 22 s on 16 vCPUs (Intel Xeon).", "r²SCAN single point, 2 runs (7 atoms): 11 s (36 k-points) and 14 s (147 k-points) on 4 vCPUs (Intel Xeon).", "r²SCAN single point with band energies, 3 runs (7 atoms, 36 k-points): from 10 s (bands at 16 k-points) to 18 s (bands at 50 k-points) on 4 vCPUs (Intel Xeon), summing to 38 s.", "r²SCAN+SOC single point with band energies (7 atoms, 36 k-points, with a search for the band edges over many further k-points): 30 s on 16 vCPUs (Intel Xeon).", "Together these used 18 vCPU-minutes.", "Of these, the runs added for a study of the band edges with spin–orbit coupling (methods run: r²SCAN, r²SCAN+SOC) used 12 vCPU-minutes.", "A calculation may also rest on runs that weren't added for it."]}}